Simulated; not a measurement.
{"formula": "In3GaAs4", "space_group": "P-43m", "property": "core-level binding energy in X-ray photoemission", "of": {"line": "As 3d5/2"}, "method": {"name": "HSE06 without the valence electrons' spin–orbit coupling, with a core electron taken out of one atom in a supercell of 32 atoms, and the valence electrons relaxed (ΔSCF)", "program": "dft", "known_error": "In our tests without moments, this calculation in HSE06 put 15 measured lines of elements past Ti too low by 0.4 to 2.8 eV, so only differences between one element's crystals should be set against measurements."}, "notes": ["The hole leaves the supercell charged. The DFT code adds 0.17 eV for its periodic images, with the electrons' permittivity of 13.1 that it gives in r²SCAN.", "Counted from the valence band's top, an energy tells as much of that top as of the atom's charge, and a spectrum that is counted from the Fermi level would lie higher.", "The energies are the calculation's own, with no measured line to set their scale. In the supercell, the DFT code's search for a lower state of the electrons was off. Satellites, vibrations and surfaces are left out."], "caution": "The crystal's structure or ground state is in some doubt; see the notes after the results.", "structure": {"cell": {"a": 5.973}, "sites": [["In", "3c", 0, 0.5, 0.5], ["Ga", "1a", 0, 0, 0], ["As", "4e", 0.2395, 0.2395, 0.2395]], "relaxed_in": "r²SCAN+rVV10", "starting_structure": "an ordered model of a disordered alloy, made by putting other elements into a structure from the Materials Project or the Crystallography Open Database and relaxing it with the learned potential PET-OMat"}, "values": {"binding_energy_from_the_valence_band_top_eV": 39.82, "counted_from": "the valence band's top"}, "ground_state": {"method": "r²SCAN+rVV10", "program": "dft", "energy_above_hull_meV_per_atom": 15, "magnetic_order": "none"}, "notes_on_the_results": {"notes": ["The same calculation in plain r²SCAN gives 40.88 eV. Part of that difference is the core's own, and alike in all of the element's crystals.", "The remaining notes are on the crystal's structure and ground state.", "In r²SCAN+rVV10, a gap as narrow as this crystal's is often half the real one, or less."]}, "run_times": {"this_property": ["HSE06 single point (8 atoms, 32 k-points): 10 s on 16 vCPUs (AMD EPYC).", "r²SCAN DFPT permittivity and Born charges with their ground state (8 atoms, 256 k-points, 256-point k-mesh for the density and further k-points of its own for the field's response): 31 s on 16 vCPUs (AMD EPYC).", "pydefect, image-charge correction: 2 s on 4 vCPUs (AMD EPYC).", "HSE06 ΔSCF core-level binding energy from a ground state and a spin-polarised core-hole run (32 atoms, 2×2×2 k-mesh): 11 min on 16 vCPUs (AMD EPYC).", "r²SCAN+rVV10 single point (8 atoms, 32 k-points): 6 s on 4 vCPUs (AMD EPYC).", "r²SCAN single point (8 atoms, 32 k-points): 7 s on 4 vCPUs (AMD EPYC).", "r²SCAN ΔSCF core-level binding energy from a ground state and a spin-polarised core-hole run (32 atoms, 2×2×2 k-mesh): 30 s on 16 vCPUs (AMD EPYC).", "Together these used 3.3 vCPU-hours."]}}